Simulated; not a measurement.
{"formula": "CaCuSi4O10", "space_group": "P4/ncc", "property": "vacancy", "of": {"defect": "Cu vacancy", "charge": 0}, "method": {"name": "r²SCAN supercell, relaxed in a fixed cell", "program": "dft", "known_error": "In 25 pure metals the vacancy's energy was 0.3 eV from the measured one on average and up to 1.1 eV off, and five vacancies other than O's in compounds with a gap were 0.2 to 1.1 eV too low; no alloy or metallic compound was checked, and of magnetic compounds only two oxides, whose O vacancies were 0.3 and 0.9 eV too high."}, "notes": ["Only the neutral defect was calculated, though in a crystal with a gap a charged one may cost less.", "The remaining notes are on the crystal's structure and ground state.", "r²SCAN can choose the wrong magnetic order, or give one to a crystal that really has none."], "caution": "The crystal's structure or ground state is in some doubt; see the notes after the results.", "structure": {"origin_choice": 2, "cell": {"a": 7.306, "c": 15.155}, "sites": [["Ca", "4b", 0.75, 0.25, 0], ["Cu", "4c", 0.25, 0.25, 0.082], ["Si", "16g", 0.0022, 0.0731, 0.3531], ["O", "8f", 0.5391, 0.4609, 0.25], ["O", "16g", 0.003, 0.7072, 0.6258], ["O", "16g", 0.0068, 0.1486, 0.0816]], "relaxed_in": "r²SCAN", "starting_structure": "a measured one from the Crystallography Open Database"}, "values": {"formation_energy_with_its_atom_put_in_its_element_eV": null, "element_as": null, "change_of_net_moment_muB": null}, "ground_state": {"method": "r²SCAN", "program": "dft", "energy_above_hull_meV_per_atom": 12, "magnetic_order": "ferromagnetic", "kind_of_order_is_decided_in_this_method": false}, "notes_on_the_results": {"notes": ["Its energy isn't settled. It changes the moments of atoms over 5.4 Å away by up to 0.7 μB, so the supercell has left the crystal's magnetic state. In a supercell of 128 atoms that repeats every 10.3 Å, the calculation gave 5.71 eV for the vacancy, against fcc Cu (space group Fm-3m). The cell's net moment changed by −2.82 μB. A lone vacancy's energy in this crystal may be very different, so nothing here counts as a value. A learned potential (PET-OMat) gave DFT its first guess. Two further starting structures for DFT had a new bond between two of the vacancy's anions. Those gave no clearly lower form.", "The remaining notes are on the crystal's structure and ground state.", "The magnetic order is undecided, since the lowest states are too close to rank with confidence.", "Without a U, the gap in r²SCAN of a compound with moments on an open d shell can be several times too narrow."]}, "run_times": {"this_property": ["The learned potential PET-OMat, relaxations of a supercell with a vacancy (127 atoms, 1 defect position): 3.1 min on 16 vCPUs (Intel Xeon).", "r²SCAN relaxation in a fixed cell, 5 runs (4 k-points, spin-polarised): from 1.8 min (128 atoms, 6 steps) to 7.0 min (127 atoms, 25 steps) on 16 vCPUs (Intel Xeon), summing to 20 min.", "r²SCAN single point, 9 runs (spin-polarised): from 33 s (64 atoms, 36 k-points) to 9.0 min (127 atoms, 18 k-points) on 16 vCPUs, summing to 21 min.", "r²SCAN single point (64 atoms, 8 k-points, spin-polarised): 73 s on 4 vCPUs (Intel Xeon).", "Together these used 12 vCPU-hours.", "Its runs, timed or not, include those on the perfect crystal, but not any shared ones behind its element's energy."]}}